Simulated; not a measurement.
{"material": "Sc₅Sn₃ on InAlAs₂(001)", "family": "metallic compounds on III–V and II–VI semiconductors", "design": {"semiconductor": "InAlAs2", "face": "(001)", "contact": "Sc5Sn3"}, "name": "Sc₅Sn₃ on InAlAs₂(001)", "semiconductor": "InAlAs2", "semiconductor_face": "(001)", "contact": "Sc5Sn3", "contact_structure": "relaxed from COD 8104090", "contact_space_group": "P6_3/mcm", "spin": "none, so any magnetic order is left out", "terminating_element": null, "segregated_element": null, "method": "Periodic cells of alternating semiconductor and contact, each with two interfaces and its own orientation of the contact, which takes the strain. The learned potential PET-MAD chose each cell's endings and arrangement. Our DFT code then relaxed all but the semiconductor's middle in r²SCAN (PAW, 480 eV). A barrier joins r²SCAN's Fermi level to the bulk's HSE06 band edges through the electrostatic potential in that middle, with spin–orbit coupling in the valence edge. It and the interface energy are means of the cell's two interfaces. The interface energy is against the bulk semiconductor and the strained contact, whose strain energy is the learned potential's, at the chemical potentials given, which are in the middle of any range that is left free, and against the pure element for any added atoms. That with no reservoir has each cell at the potentials that favour it least, of those that the two crystals allow with the difference between the two mixed elements held as given. A relaxation has settled once its forces are under 0.12 eV/Å and the next step promises under 0.03 eV, or once they are under 0.35 eV/Å and two steps have gained under 0.03 eV.", "check_against_measurements": {"summary": "This method failed its comparison with measurements on such contacts. Against 47 published barriers of cleanly laid contacts on III–V crystals, nearly all pure metals and two on an antimony-covered face, it was 0.30 eV off (root mean square), and 0.19 eV too low on average. The difference between two contacts on one crystal was 0.22 eV off, which is worse than the 0.17 eV of predicting none, though the difference between two semiconductors under one metal did beat that. These compounds, the ordered alloys and interface energies are unchecked. So these values are this method's, and aren't known to be a real contact's.", "properties": {}}, "notes": ["arsenic's chemical potential is against its layers as r²SCAN relaxed them, which lie much further apart than in grey arsenic", "every interface is clean and at 0 K; the search lets the outer 3 to 4 Å of each crystal mix, which for a reactive metal can take up most or all of the contact, as that may be only 11 Å thick", "the search is short and can miss the lowest arrangement, and the barriers have no image lowering or band bending", "the k-mesh is shifted to leave out the zone's centre, so states at a band's very edge aren't sampled; a negative barrier means that the Fermi level lies in the band, and its size is rough", "VASP supplied the band edges' small steps from the k-mesh to the true extrema, and the spin–orbit shift", "the two mixed elements' chemical potentials differ as the energies of formation of InAs and AlAs do, or as nearly as the contact allows", "InAlAs₂ is an ordered crystal, which stands for the alloy with equal parts"], "caution": "Some of these results are doubtful; see the notes after them.", "electron_barrier_eV": 0.46, "hole_barrier_eV": 0.9, "hse06_band_gap_eV": 1.36, "interface_energy_J_per_m2": -0.47, "interface_energy_with_no_reservoir_J_per_m2": 0.45, "values_are": "means over the cells", "cells_without_a_result": 0, "barrier_standard_error_eV": 0.1, "barrier_standard_error_is": "from the 0.14 eV by which such a contact's cells usually scatter", "chemical_potentials_against_the_elements_eV": {"In": -0.37, "Al": -0.85, "As": -0.37, "Sc": -0.66, "Sn": -1.1}, "cells": [{"contact_face": "(10-10)", "contact_strains_percent": [2.3, -1.3], "area_angstrom2": 103.6, "formula": "Al24As55In24Sc42Sn16", "electron_barrier_eV": 0.49, "hole_barrier_eV": 0.87, "interface_energy_J_per_m2": -0.37, "rough_electron_barriers_at_the_semiconductors_upper_and_lower_faces_from_the_field_in_its_middle_eV": [0.55, 0.42], "k_mesh": [4, 2, 1], "largest_force_eV_per_angstrom": 0.096, "relaxation_settled": true, "thickest_mixed_layer_angstrom": 2.9, "contact_atoms": 58, "contact_atoms_over_3.6_angstrom_from_the_semiconductors": 29, "structure_from_the_learned_potential": {"lattice_angstrom": [[8.311, 0.0, 0.0], [0.0, 12.467, 0.0], [0.12, -5.868, 38.043]], "species": ["Sc", "Sc", "Sn", "Sc", "Sn", "Sn", "Sn", "Sc", "Sc", "Sc", "Sc", "Sc", "Sc", "Sc", "Sc", "Sc", "As", "As", "As", "As", "As", "As", "Sc", "In", "In", "In", "In", "In", "As", "As", "As", "As", "As", "In", "Al", "Al", "Al", "Al", "Al", "Al", "As", "As", "As", "As", "As", "As", "As", "In", "In", "In", "In", "In", "In", "As", "As", "As", "As", "As", "As", "Al", "Al", "Al", "Al", "Al", "Al", "As", "As", "As", "As", "As", "As", "In", "In", "In", "In", "In", "In", "As", "As", "As", "As", "As", "As", "Al", "Al", "Al", "Al", "Al", "Al", "As", "As", "As", "As", "As", "As", "In", "In", "In", "In", "In", "In", "As", "As", "As", "As", "Al", "As", "Al", "Al", "Al", "Al", "Al", "As", "As", "Sc", "As", "Sc", "As", "Sc", "As", "As", "Sc", "As", "Sc", "Sc", "Sc", "Sc", "Sc", "As", "Sc", "Sn", "Sn", "Sn", "Sc", "Sn", "Sc", "Sc", "Sc", "Sc", "Sc", "Sc", "Sc", "Sc", "Sc", "Sc", "Sn", "Sn", "Sn", "Sn", "Sn", "Sn", "Sn", "Sn", "Sc", "Sc", "Sc", "Sc", "Sc", "Sc", "Sc", "Sc"], "cartesian_positions_angstrom": [[1.969, 5.639, -15.454], [6.332, 2.684, -15.442], [3.287, 8.783, -15.464], [1.967, 11.921, -15.459], [5.013, 11.981, -15.439], [3.27, 2.645, -15.377], [5.037, 5.682, -15.399], [6.33, 8.842, -15.482], [0.934, 8.38, -13.842], [7.369, -0.042, -13.82], [1.042, 2.683, -13.445], [7.268, 5.644, -13.465], [4.135, 10.394, -13.056], [4.19, 7.289, -12.972], [4.105, 1.027, -12.949], [4.156, 4.161, -12.852], [1.689, 5.53, -12.765], [6.621, 2.795, -12.756], [6.786, 8.497, -12.936], [1.516, 12.268, -12.919], [5.933, 11.838, -11.559], [2.362, 8.937, -11.562], [-0.013, 10.376, -11.434], [2.369, 1.9, -10.494], [5.956, 6.43, -10.51], [6.33, 1.718, -10.197], [1.996, 6.599, -10.194], [5.879, 9.468, -9.888], [4.252, 2.085, -8.596], [8.111, 6.265, -8.821], [0.206, 2.056, -8.815], [4.075, 6.229, -8.598], [8.319, 10.394, -8.714], [2.435, 11.334, -9.912], [0.074, 0.018, -7.33], [8.312, 4.162, -7.404], [8.248, 8.302, -7.333], [4.288, 0.085, -7.108], [4.159, 4.157, -7.251], [4.025, 8.232, -7.112], [4.147, 10.393, -8.208], [6.38, 0.029, -5.874], [6.268, 4.16, -5.956], [6.196, 8.301, -5.918], [2.12, 0.013, -5.915], [2.047, 4.152, -5.958], [1.938, 8.283, -5.872], [6.233, 10.389, -4.298], [6.233, 2.078, -4.298], [6.233, 6.233, -4.298], [2.078, 10.389, -4.298], [2.078, 2.078, -4.298], [2.078, 6.233, -4.298], [0.0, 10.389, -2.695], [0.0, 2.078, -2.695], [0.0, 6.233, -2.695], [4.156, 10.389, -2.695], [4.156, 2.078, -2.695], [4.156, 6.233, -2.695], [0.0, 0.0, -1.348], [8.311, 4.156, -1.348], [8.311, 8.311, -1.348], [4.156, 0.0, -1.348], [4.156, 4.156, -1.348], [4.156, 8.311, -1.348], [6.233, 0.0, 0.0], [6.233, 4.156, 0.0], [6.233, 8.311, 0.0], [2.078, 0.0, 0.0], [2.078, 4.156, 0.0], [2.078, 8.311, 0.0], [6.233, 10.389, 1.603], [6.233, 2.078, 1.603], [6.233, 6.233, 1.603], [2.078, 10.389, 1.603], [2.078, 2.078, 1.603], [2.078, 6.233, 1.603], [0.0, 10.389, 3.206], [0.0, 2.078, 3.206], [0.0, 6.233, 3.206], [4.156, 10.389, 3.206], [4.156, 2.078, 3.206], [4.156, 6.233, 3.206], [0.0, 0.0, 4.554], [8.311, 4.156, 4.554], [8.311, 8.311, 4.554], [4.156, 0.0, 4.554], [4.156, 4.156, 4.554], [4.156, 8.311, 4.554], [6.251, -0.047, 5.872], [6.248, 4.15, 5.947], [6.207, 8.219, 5.872], [2.078, 0.004, 5.94], [2.002, 4.206, 6.001], [2.123, 8.285, 5.867], [6.418, 10.308, 7.401], [6.216, 2.006, 7.47], [2.374, 10.347, 7.464], [1.771, 2.072, 7.544], [1.676, 6.332, 7.62], [6.296, 6.207, 7.616], [4.012, 2.305, 8.858], [0.245, 9.82, 8.876], [4.472, 10.45, 9.188], [3.995, 6.332, 9.284], [7.952, 7.432, 9.414], [8.106, 1.586, 9.358], [4.899, 4.185, 10.122], [5.529, 7.978, 10.606], [4.269, 0.368, 10.183], [8.208, 11.612, 10.43], [7.383, 3.654, 10.71], [0.717, 5.695, 10.818], [2.135, 12.261, 11.413], [4.36, 10.6, 11.863], [7.095, 10.361, 12.376], [3.198, 5.976, 11.944], [5.706, 0.863, 12.284], [0.153, 1.517, 12.452], [2.607, 8.488, 12.573], [2.604, 3.32, 12.711], [8.267, 7.702, 12.524], [5.909, 6.06, 12.809], [1.214, 10.68, 13.344], [5.372, 3.421, 13.105], [0.166, 4.589, 13.128], [3.361, 0.823, 13.558], [5.197, 8.531, 13.655], [3.978, 10.825, 14.758], [6.381, 12.031, 14.718], [0.911, 0.346, 15.266], [7.486, 2.86, 15.251], [7.678, 9.051, 15.313], [2.417, 8.675, 15.341], [1.008, 6.099, 15.405], [2.284, 3.208, 15.372], [6.282, 6.122, 15.43], [3.292, 6.043, 17.131], [3.231, 12.325, 16.982], [5.315, 9.227, 16.986], [5.229, 2.95, 17.015], [0.142, 7.628, 17.861], [0.056, 1.433, 17.806], [0.132, 10.777, 17.57], [0.083, 4.512, 17.707], [5.921, 6.088, 18.263], [5.904, 12.294, 18.035], [2.641, 9.213, 18.204], [2.624, 2.974, 18.216], [6.797, 9.252, 19.712], [6.767, 2.988, 19.706], [1.762, 6.044, 19.742], [1.749, 12.295, 19.697], [4.282, 10.77, 20.143], [4.273, 4.521, 20.198], [4.255, 7.67, 20.198], [4.313, 1.372, 20.118], [1.095, 9.209, 20.923], [1.106, 2.938, 20.836], [7.437, 6.095, 20.875], [7.432, 12.304, 20.862]]}, "structure_relaxed_in_r2scan": {"lattice_angstrom": [[8.311, 0.0, 0.0], [0.0, 12.467, 0.0], [0.141, -5.878, 38.031]], "species": ["Sc", "Sc", "Sn", "Sc", "Sn", "Sn", "Sn", "Sc", "Sc", "Sc", "Sc", "Sc", "Sc", "Sc", "Sc", "Sc", "As", "As", "As", "As", "As", "As", "Sc", "In", "In", "In", "In", "In", "As", "As", "As", "As", "As", "In", "Al", "Al", "Al", "Al", "Al", "Al", "As", "As", "As", "As", "As", "As", "As", "In", "In", "In", "In", "In", "In", "As", "As", "As", "As", "As", "As", "Al", "Al", "Al", "Al", "Al", "Al", "As", "As", "As", "As", "As", "As", "In", "In", "In", "In", "In", "In", "As", "As", "As", "As", "As", "As", "Al", "Al", "Al", "Al", "Al", "Al", "As", "As", "As", "As", "As", "As", "In", "In", "In", "In", "In", "In", "As", "As", "As", "As", "Al", "As", "Al", "Al", "Al", "Al", "Al", "As", "As", "Sc", "As", "Sc", "As", "Sc", "As", "As", "Sc", "As", "Sc", "Sc", "Sc", "Sc", "Sc", "As", "Sc", "Sn", "Sn", "Sn", "Sc", "Sn", "Sc", "Sc", "Sc", "Sc", "Sc", "Sc", "Sc", "Sc", "Sc", "Sc", "Sn", "Sn", "Sn", "Sn", "Sn", "Sn", "Sn", "Sn", "Sc", "Sc", "Sc", "Sc", "Sc", "Sc", "Sc", "Sc"], "cartesian_positions_angstrom": [[1.946, 5.716, -15.454], [6.356, 2.621, -15.446], [3.313, 8.743, -15.514], [1.969, 11.989, -15.56], [4.997, 12.025, -15.494], [3.261, 2.579, -15.398], [5.048, 5.762, -15.418], [6.34, 8.796, -15.576], [0.93, 8.848, -13.909], [7.381, -0.497, -13.89], [1.011, 2.615, -13.495], [7.292, 5.732, -13.508], [4.153, 10.389, -13.111], [4.186, 7.33, -12.958], [4.128, 0.989, -12.946], [4.156, 4.165, -12.992], [1.679, 5.44, -12.777], [6.622, 2.877, -12.769], [6.748, 8.834, -13.021], [1.562, 11.921, -13.012], [5.936, 11.856, -11.521], [2.372, 8.925, -11.526], [-0.007, 10.38, -11.238], [2.276, 1.758, -10.504], [6.034, 6.558, -10.507], [6.291, 1.754, -10.234], [2.02, 6.559, -10.243], [5.856, 9.483, -9.862], [4.204, 2.114, -8.64], [8.148, 6.252, -8.802], [0.163, 2.063, -8.798], [4.104, 6.201, -8.643], [8.311, 10.39, -8.597], [2.45, 11.303, -9.873], [0.062, 0.047, -7.304], [8.312, 4.159, -7.393], [8.249, 8.266, -7.305], [4.28, 0.117, -7.137], [4.156, 4.159, -7.262], [4.029, 8.195, -7.136], [4.148, 10.39, -8.17], [6.358, 0.031, -5.864], [6.262, 4.161, -5.944], [6.188, 8.29, -5.903], [2.123, 0.022, -5.902], [2.05, 4.152, -5.944], [1.952, 8.28, -5.862], [6.233, 10.389, -4.298], [6.233, 2.078, -4.298], [6.233, 6.233, -4.298], [2.078, 10.389, -4.298], [2.078, 2.078, -4.298], [2.078, 6.233, -4.298], [0.0, 10.389, -2.695], [0.0, 2.078, -2.695], [0.0, 6.233, -2.695], [4.156, 10.389, -2.695], [4.156, 2.078, -2.695], [4.156, 6.233, -2.695], [0.0, 0.0, -1.348], [8.311, 4.156, -1.348], [8.311, 8.311, -1.348], [4.156, 0.0, -1.348], [4.156, 4.156, -1.348], [4.156, 8.311, -1.348], [6.233, 0.0, 0.0], [6.233, 4.156, 0.0], [6.233, 8.311, 0.0], [2.078, 0.0, 0.0], [2.078, 4.156, 0.0], [2.078, 8.311, 0.0], [6.233, 10.389, 1.603], [6.233, 2.078, 1.603], [6.233, 6.233, 1.603], [2.078, 10.389, 1.603], [2.078, 2.078, 1.603], [2.078, 6.233, 1.603], [0.0, 10.389, 3.206], [0.0, 2.078, 3.206], [0.0, 6.233, 3.206], [4.156, 10.389, 3.206], [4.156, 2.078, 3.206], [4.156, 6.233, 3.206], [0.0, 0.0, 4.554], [8.311, 4.156, 4.554], [8.311, 8.311, 4.554], [4.156, 0.0, 4.554], [4.156, 4.156, 4.554], [4.156, 8.311, 4.554], [6.248, -0.047, 5.865], [6.25, 4.158, 5.951], [6.206, 8.184, 5.884], [2.075, 0.019, 5.924], [2.003, 4.233, 5.996], [2.118, 8.294, 5.874], [6.402, 10.3, 7.387], [6.209, 2.005, 7.472], [2.335, 10.372, 7.463], [1.792, 2.089, 7.536], [1.715, 6.35, 7.671], [6.255, 6.172, 7.705], [4.021, 2.355, 8.857], [0.215, 9.862, 8.884], [4.439, 10.5, 9.144], [3.988, 6.374, 9.274], [7.957, 7.454, 9.405], [8.12, 1.606, 9.324], [4.882, 4.227, 10.206], [5.452, 7.983, 10.608], [4.24, 0.42, 10.179], [8.157, 11.654, 10.457], [7.391, 3.708, 10.634], [0.769, 5.711, 10.798], [2.12, 12.268, 11.42], [4.386, 10.617, 11.813], [7.082, 10.283, 12.333], [3.213, 5.921, 11.991], [5.745, 0.83, 12.217], [0.225, 1.592, 12.45], [2.646, 8.492, 12.533], [2.548, 3.272, 12.664], [8.333, 7.686, 12.565], [5.975, 6.044, 12.742], [1.2, 10.671, 13.3], [5.336, 3.404, 13.109], [0.145, 4.598, 13.119], [3.4, 0.797, 13.545], [5.211, 8.487, 13.591], [4.059, 10.788, 14.734], [6.402, 12.042, 14.698], [0.938, 0.325, 15.241], [7.494, 2.816, 15.196], [7.698, 9.043, 15.285], [2.447, 8.68, 15.291], [1.039, 6.124, 15.331], [2.287, 3.202, 15.306], [6.287, 6.104, 15.363], [3.331, 6.03, 17.049], [3.266, 12.305, 16.912], [5.327, 9.213, 16.926], [5.237, 2.941, 16.934], [0.18, 7.63, 17.825], [0.092, 1.426, 17.789], [0.149, 10.777, 17.485], [0.096, 4.502, 17.589], [5.945, 6.08, 18.199], [5.921, 12.27, 17.968], [2.673, 9.253, 18.147], [2.65, 2.989, 18.153], [6.822, 9.254, 19.68], [6.795, 3.014, 19.63], [1.776, 6.001, 19.655], [1.773, 12.268, 19.668], [4.309, 10.765, 20.178], [4.294, 4.513, 20.168], [4.262, 7.665, 20.097], [4.336, 1.368, 20.011], [1.138, 9.226, 20.841], [1.141, 2.957, 20.767], [7.446, 6.071, 20.794], [7.427, 12.301, 20.775]]}}, {"contact_face": "(10-10)", "contact_strains_percent": [4.7, -3.6], "area_angstrom2": 103.6, "formula": "Al24As55In25Sc40Sn16", "electron_barrier_eV": 0.43, "hole_barrier_eV": 0.93, "interface_energy_J_per_m2": -0.57, "k_mesh": [4, 2, 1], "largest_force_eV_per_angstrom": 0.076, "relaxation_settled": true, "thickest_mixed_layer_angstrom": 5.2, "contact_atoms": 56, "contact_atoms_over_3.6_angstrom_from_the_semiconductors": 22, "structure_from_the_learned_potential": {"lattice_angstrom": [[4.156, 4.156, 0.0], [-12.467, 12.467, 0.0], [-5.108, 5.794, 37.455]], "species": ["Sc", "Sc", "Sn", "Sn", "Sn", "Sc", "Sn", "Sc", "As", "As", "Sc", "Sc", "Sc", "Sc", "Sc", "As", "As", "Sc", "As", "Sc", "As", "In", "In", "In", "In", "In", "In", "Sc", "As", "As", "As", "As", "As", "As", "Al", "Al", "Al", "Al", "Al", "Al", "As", "As", "As", "As", "As", "As", "In", "In", "In", "In", "In", "In", "As", "As", "As", "As", "As", "As", "Al", "Al", "Al", "Al", "Al", "Al", "As", "As", "As", "As", "As", "As", "In", "In", "In", "In", "In", "In", "As", "As", "As", "As", "As", "As", "Al", "Al", "Al", "Al", "Al", "Al", "As", "As", "As", "As", "As", "As", "In", "In", "In", "In", "In", "In", "As", "As", "As", "As", "As", "As", "Al", "Al", "Al", "Al", "Al", "As", "Al", "As", "Sc", "Sc", "As", "Sc", "As", "As", "Sc", "Sc", "Sc", "In", "Sc", "Sc", "Sc", "As", "As", "Sc", "Sn", "Sn", "Sc", "Sc", "Sn", "Sn", "Sc", "Sc", "Sc", "Sc", "Sc", "Sc", "Sc", "Sc", "Sn", "Sn", "Sn", "Sn", "Sn", "Sn", "Sn", "Sn", "Sc", "Sc", "Sc", "Sc", "Sc", "Sc", "Sc", "Sc"], "cartesian_positions_angstrom": [[-4.353, 8.816, -14.89], [-3.348, 3.694, -14.906], [-5.547, 5.896, -14.874], [-2.148, 6.588, -14.86], [-8.406, 12.885, -14.627], [1.901, 2.63, -14.684], [-11.777, 12.166, -14.627], [-5.469, 14.099, -14.62], [-7.035, 9.257, -14.747], [-0.688, 3.298, -14.719], [-6.468, 11.129, -12.994], [3.005, 5.585, -12.938], [-7.133, 7.521, -12.736], [-0.603, 4.965, -12.604], [-1.754, 8.305, -12.431], [0.816, 7.345, -12.344], [-4.311, 9.141, -12.318], [-3.921, 6.34, -12.359], [1.774, 3.353, -12.1], [-8.011, 14.6, -12.014], [-5.38, 13.33, -12.008], [-8.998, 11.729, -11.357], [-6.44, 9.517, -10.354], [-2.039, 10.61, -10.148], [-1.934, 6.186, -10.09], [-10.551, 13.934, -10.168], [-2.028, 3.233, -9.95], [-6.187, 12.534, -9.564], [-8.167, 14.406, -8.916], [-8.492, 10.356, -8.647], [-4.277, 10.464, -8.682], [-0.063, 2.004, -8.603], [-4.111, 6.29, -8.536], [0.127, 6.34, -8.508], [-4.131, 12.496, -7.18], [-8.428, 12.44, -7.294], [0.012, 8.375, -7.162], [-4.157, 8.406, -7.272], [-0.006, -0.149, -7.372], [0.122, 4.165, -7.258], [-6.296, 12.467, -5.944], [-10.451, 12.462, -5.931], [-2.097, 8.339, -5.887], [-6.212, 8.317, -5.892], [2.158, 4.114, -5.913], [-2.0, 4.164, -5.914], [-6.233, 10.389, -4.298], [-6.233, 14.545, -4.298], [-2.078, 6.233, -4.298], [-6.233, 6.233, -4.298], [2.078, 2.078, -4.298], [2.078, 6.233, -4.298], [-4.156, 10.389, -2.695], [-8.311, 10.389, -2.695], [0.0, 6.233, -2.695], [-4.156, 6.233, -2.695], [-8.311, 14.545, -2.695], [0.0, 2.078, -2.695], [-4.156, 12.467, -1.348], [-8.311, 12.467, -1.348], [0.0, 8.311, -1.348], [-4.156, 8.311, -1.348], [0.0, 0.0, -1.348], [0.0, 4.156, -1.348], [-6.233, 12.467, 0.0], [-10.389, 12.467, 0.0], [-2.078, 8.311, 0.0], [-6.233, 8.311, 0.0], [2.078, 4.156, 0.0], [-2.078, 4.156, 0.0], [-6.233, 10.389, 1.603], [-6.233, 14.545, 1.603], [-2.078, 6.233, 1.603], [-6.233, 6.233, 1.603], [2.078, 2.078, 1.603], [2.078, 6.233, 1.603], [-4.156, 10.389, 3.206], [-8.311, 10.389, 3.206], [0.0, 6.233, 3.206], [-4.156, 6.233, 3.206], [-8.311, 14.545, 3.206], [0.0, 2.078, 3.206], [-4.156, 12.467, 4.554], [-8.311, 12.467, 4.554], [0.0, 8.311, 4.554], [-4.156, 8.311, 4.554], [0.0, 0.0, 4.554], [0.0, 4.156, 4.554], [-6.22, 12.439, 5.89], [-10.38, 12.424, 5.906], [-2.099, 8.351, 5.913], [-6.224, 8.367, 5.963], [2.073, 4.077, 5.89], [-2.086, 4.165, 5.9], [2.037, 6.182, 7.418], [-2.236, 6.264, 7.484], [-10.31, 10.329, 7.497], [-10.348, 14.476, 7.536], [-2.114, 10.425, 7.55], [-6.164, 10.467, 7.622], [-0.076, 6.436, 8.982], [-0.041, 1.728, 9.017], [-8.223, 14.34, 9.091], [-8.309, 10.408, 9.203], [-4.226, 6.327, 9.218], [-4.08, 10.564, 9.317], [-0.205, 4.056, 9.487], [-7.432, 8.541, 10.484], [-4.604, 8.432, 10.531], [-8.347, 12.416, 10.645], [-0.36, 8.641, 10.883], [1.924, 3.976, 11.026], [-8.405, 15.196, 11.38], [-1.918, 4.035, 11.45], [0.113, 5.878, 11.663], [0.07, 2.012, 11.786], [-10.561, 12.361, 12.027], [-3.951, 10.741, 12.409], [-6.743, 11.46, 12.492], [-5.37, 6.027, 12.742], [-9.28, 9.846, 12.86], [-6.002, 8.712, 12.957], [-2.627, 7.723, 13.017], [2.14, 4.857, 13.537], [-8.718, 13.314, 13.627], [-3.291, 3.966, 13.7], [-11.79, 12.535, 14.999], [-2.621, 6.044, 15.15], [-6.7, 14.187, 15.064], [-6.399, 11.447, 15.216], [-4.13, 9.287, 15.264], [-7.696, 8.434, 15.262], [-0.095, 5.348, 15.42], [-5.338, 6.321, 15.376], [1.99, 2.794, 15.422], [-1.226, 2.552, 15.535], [-8.598, 13.826, 17.077], [-2.408, 7.691, 17.192], [-9.196, 10.244, 17.096], [-2.997, 4.129, 17.183], [-3.774, 10.979, 17.749], [2.504, 4.753, 17.754], [-5.85, 8.905, 17.705], [0.347, 2.761, 17.946], [-11.206, 12.245, 18.051], [-4.973, 6.028, 18.267], [-6.688, 11.842, 18.111], [-0.425, 5.718, 18.298], [-9.802, 14.976, 19.734], [-3.572, 8.759, 19.823], [-8.08, 9.098, 19.715], [-1.919, 2.906, 19.875], [-6.874, 14.124, 20.118], [-0.655, 7.946, 20.32], [-8.963, 12.051, 20.12], [-2.711, 5.84, 20.321], [-5.564, 10.777, 20.739], [0.654, 4.566, 20.938], [0.108, 0.842, 20.754], [-6.097, 7.119, 20.918]]}, "structure_relaxed_in_r2scan": {"lattice_angstrom": [[4.156, 4.156, 0.0], [-12.467, 12.467, 0.0], [-5.106, 5.817, 37.395]], "species": ["Sc", "Sc", "Sn", "Sn", "Sn", "Sc", "Sn", "Sc", "As", "As", "Sc", "Sc", "Sc", "Sc", "Sc", "As", "As", "Sc", "As", "Sc", "As", "In", "In", "In", "In", "In", "In", "Sc", "As", "As", "As", "As", "As", "As", "Al", "Al", "Al", "Al", "Al", "Al", "As", "As", "As", "As", "As", "As", "In", "In", "In", "In", "In", "In", "As", "As", "As", "As", "As", "As", "Al", "Al", "Al", "Al", "Al", "Al", "As", "As", "As", "As", "As", "As", "In", "In", "In", "In", "In", "In", "As", "As", "As", "As", "As", "As", "Al", "Al", "Al", "Al", "Al", "Al", "As", "As", "As", "As", "As", "As", "In", "In", "In", "In", "In", "In", "As", "As", "As", "As", "As", "As", "Al", "Al", "Al", "Al", "Al", "As", "Al", "As", "Sc", "Sc", "As", "Sc", "As", "As", "Sc", "Sc", "Sc", "In", "Sc", "Sc", "Sc", "As", "As", "Sc", "Sn", "Sn", "Sc", "Sc", "Sn", "Sn", "Sc", "Sc", "Sc", "Sc", "Sc", "Sc", "Sc", "Sc", "Sn", "Sn", "Sn", "Sn", "Sn", "Sn", "Sn", "Sn", "Sc", "Sc", "Sc", "Sc", "Sc", "Sc", "Sc", "Sc"], "cartesian_positions_angstrom": [[-4.36, 8.875, -14.847], [-3.344, 3.647, -14.88], [-5.533, 5.875, -14.834], [-2.159, 6.603, -14.84], [-8.432, 12.853, -14.628], [1.869, 2.632, -14.692], [-11.766, 12.123, -14.599], [-5.461, 14.019, -14.642], [-7.008, 9.28, -14.697], [-0.714, 3.222, -14.735], [-6.511, 11.118, -12.946], [3.003, 5.561, -12.954], [-7.212, 7.476, -12.811], [-0.487, 4.999, -12.809], [-1.735, 8.296, -12.42], [0.869, 7.425, -12.28], [-4.289, 9.084, -12.268], [-3.917, 6.34, -12.326], [1.752, 3.358, -12.084], [-8.085, 14.49, -12.062], [-5.425, 13.358, -12.01], [-8.968, 11.691, -11.205], [-6.429, 9.499, -10.332], [-2.074, 10.674, -10.164], [-1.873, 6.138, -10.111], [-10.512, 13.941, -10.145], [-2.051, 3.269, -9.861], [-6.178, 12.555, -9.57], [-8.121, 14.418, -8.882], [-8.476, 10.364, -8.604], [-4.289, 10.459, -8.655], [-0.051, 1.996, -8.612], [-4.105, 6.291, -8.574], [0.121, 6.336, -8.461], [-4.132, 12.467, -7.164], [-8.422, 12.45, -7.269], [-0.003, 8.392, -7.168], [-4.157, 8.393, -7.277], [-0.007, -0.144, -7.361], [0.101, 4.149, -7.255], [-6.294, 12.466, -5.928], [-10.455, 12.466, -5.913], [-2.104, 8.339, -5.882], [-6.208, 8.313, -5.885], [2.145, 4.118, -5.906], [-2.015, 4.168, -5.905], [-6.233, 10.389, -4.298], [-6.233, 14.545, -4.298], [-2.078, 6.233, -4.298], [-6.233, 6.233, -4.298], [2.078, 2.078, -4.298], [2.078, 6.233, -4.298], [-4.156, 10.389, -2.695], [-8.311, 10.389, -2.695], [0.0, 6.233, -2.695], [-4.156, 6.233, -2.695], [-8.311, 14.545, -2.695], [0.0, 2.078, -2.695], [-4.156, 12.467, -1.348], [-8.311, 12.467, -1.348], [0.0, 8.311, -1.348], [-4.156, 8.311, -1.348], [0.0, 0.0, -1.348], [0.0, 4.156, -1.348], [-6.233, 12.467, 0.0], [-10.389, 12.467, 0.0], [-2.078, 8.311, 0.0], [-6.233, 8.311, 0.0], [2.078, 4.156, 0.0], [-2.078, 4.156, 0.0], [-6.233, 10.389, 1.603], [-6.233, 14.545, 1.603], [-2.078, 6.233, 1.603], [-6.233, 6.233, 1.603], [2.078, 2.078, 1.603], [2.078, 6.233, 1.603], [-4.156, 10.389, 3.206], [-8.311, 10.389, 3.206], [0.0, 6.233, 3.206], [-4.156, 6.233, 3.206], [-8.311, 14.545, 3.206], [0.0, 2.078, 3.206], [-4.156, 12.467, 4.554], [-8.311, 12.467, 4.554], [0.0, 8.311, 4.554], [-4.156, 8.311, 4.554], [0.0, 0.0, 4.554], [0.0, 4.156, 4.554], [-6.216, 12.455, 5.881], [-10.379, 12.42, 5.888], [-2.096, 8.367, 5.908], [-6.221, 8.378, 5.968], [2.074, 4.087, 5.873], [-2.086, 4.176, 5.894], [2.036, 6.19, 7.409], [-2.227, 6.28, 7.481], [-10.292, 10.34, 7.501], [-10.337, 14.475, 7.503], [-2.082, 10.435, 7.571], [-6.156, 10.495, 7.625], [-0.075, 6.427, 8.964], [-0.029, 1.734, 8.969], [-8.226, 14.296, 9.046], [-8.286, 10.413, 9.195], [-4.19, 6.327, 9.234], [-4.071, 10.57, 9.305], [-0.125, 4.055, 9.495], [-7.43, 8.548, 10.503], [-4.577, 8.444, 10.558], [-8.379, 12.406, 10.647], [-0.329, 8.637, 10.895], [1.926, 3.961, 11.058], [-8.42, 15.125, 11.325], [-1.893, 3.972, 11.425], [0.076, 5.844, 11.683], [0.04, 1.965, 11.73], [-10.603, 12.311, 11.999], [-3.963, 10.777, 12.452], [-6.74, 11.484, 12.502], [-5.345, 6.065, 12.718], [-9.276, 9.911, 13.044], [-6.007, 8.735, 12.969], [-2.619, 7.766, 13.156], [2.178, 4.884, 13.569], [-8.752, 13.337, 13.584], [-3.254, 3.942, 13.701], [-11.716, 12.511, 15.049], [-2.669, 5.989, 15.137], [-6.829, 14.122, 15.089], [-6.445, 11.462, 15.214], [-4.161, 9.314, 15.251], [-7.705, 8.407, 15.256], [-0.121, 5.416, 15.415], [-5.344, 6.298, 15.361], [1.983, 2.832, 15.426], [-1.197, 2.59, 15.548], [-8.604, 13.787, 17.07], [-2.392, 7.679, 17.126], [-9.239, 10.295, 17.008], [-3.013, 4.142, 17.17], [-3.77, 10.968, 17.756], [2.485, 4.772, 17.703], [-5.87, 8.918, 17.649], [0.347, 2.758, 17.951], [-11.233, 12.251, 18.081], [-4.986, 6.056, 18.264], [-6.672, 11.829, 18.134], [-0.43, 5.714, 18.299], [-9.774, 14.979, 19.693], [-3.581, 8.727, 19.74], [-8.11, 9.133, 19.643], [-1.952, 2.909, 19.81], [-6.877, 14.14, 20.103], [-0.673, 7.958, 20.307], [-8.959, 12.06, 20.112], [-2.704, 5.823, 20.285], [-5.565, 10.772, 20.744], [0.649, 4.551, 20.896], [0.098, 0.885, 20.765], [-6.125, 7.116, 20.882]]}}], "notes_on_the_results": {"notes": ["in cells 1 and 2 the two interfaces together are rich in the semiconductor's anions, as the search could choose among a face's endings and add atoms; a real contact with fewer to draw on could have another barrier", "in all of its cells the two crystals have mixed, so the interface isn't abrupt: the barrier there is that of the mixed layer found, and not of the contact's own crystal and face, and the interface energy includes the heat of that reaction, as far as this thin cell and short search let it go", "the search could add or remove atoms at the chemical potentials given, as if from a reservoir, and the interface energy includes what that gained; had the two crystals been their only source, with pure elements left over or the alloy's proportions shifted, the same cells would give 0.45 J/m², or less if those elements reacted in turn", "along (001) this ordered alloy is a stack of pure planes, and the search tried only three of each face's four endings, so which parent compound's layer meets the contact, and a surplus of up to a plane, may come from that limit or from only a slight preference"]}, "run_times": ["structure search with the learned potential PET-MAD, 2 runs (160 to 161 atoms): 993 to 1,093 s each on 16 vCPUs (AMD EPYC).", "r²SCAN relaxation in our DFT code, 2 runs (160 to 161 atoms): 384 to 392 s each on 16 vCPUs (AMD EPYC, Intel Xeon).", "r²SCAN single point in our DFT code (161 atoms): 160 s on 60 vCPUs (AMD EPYC).", "r²SCAN single point in our DFT code (160 atoms): 107 s on 60 vCPUs (AMD EPYC)."]}